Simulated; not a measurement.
{"formula": "ScZr2FeCu2Al3", "space_group": "Amm2", "property": "relaxed structure and formation energy", "method": {"name": "r²SCAN", "program": "dft", "known_error": "On magnetic metals in our tests, it missed measured formation enthalpies by 0.08 eV per atom and volumes by 2% on average. Its competing phases and elements may have used any of our builds. Put on one zero, their energies agreed within 0.13 meV per atom in nine of ten, but about one magnetic run in fifty ended in another state."}, "notes": ["A learned potential took the relaxation's first steps, and DFT finished it. No distortion of lower symmetry was looked for, except any that an order of spins or orbitals brings, so the crystal may be unstable against one.", "The hull is built from a list of measured and predicted phases of these elements, in the same method. Most of those were relaxed by a learned potential and then loosely by DFT, which in a few left the potential's cell as it was.", "In our tests the cohesive energies of 22 transition metals missed by 0.4 eV per atom on average, and a compound carries its elements' errors in proportion.", "The states at the Fermi level are averaged over about 0.1 eV.", "A label such as Al1 counts that element's sites, in the structure's order.", "Our list of phases has no other structure of this formula, so none was compared.", "r²SCAN puts the magnetic metals Cr, Fe and Co too low in energy beside many of their compounds, so one that has been made can seem unstable, most of all where that element is among its competing phases. In our tests, the formation energies of CoSb, Co₂P, Zr₂Co, HfCo₂, FeGe, FeSi and Cr₃Si lay about 0.1 to 0.2 eV per atom above measured ones, but those of Pt's alloys with Cr or Fe (CrPt₃, FePt, FePt₃ and Fe₃Pt) lay about as far below.", "r²SCAN can give a metal moments that are too large, or that the real one lacks, and can choose the wrong order."], "values": {"formation_energy_eV_per_atom": -0.403, "energy_above_hull_meV_per_atom": 65, "cohesive_energy_eV_per_atom": 4.7, "band_gap_eV": 0.0, "states_at_fermi_level_per_eV_per_atom": 0.56, "unenhanced_sommerfeld_coefficient_mJ_per_K2_per_mol_of_atoms": 1.32, "density_g_per_cm3": 5.48, "volume_Å3_per_atom": 16.53, "magnetic_order": "antiferromagnetic", "kind_of_order_is_decided_in_this_method": true, "net_moment_μB_per_formula_unit": 0.0, "dimensions_of_bonding": 3, "is_polar": true, "nearest_neighbours_Å": {"Cu–Al": 2.48, "Fe–Al": 2.57, "Zr–Fe": 2.67, "Sc–Fe": 2.69}, "neighbours": {"Sc": "1 Fe at 2.69 Å, 4 Cu at 2.80 Å, 6 Al (2 at 3.05 and 4 at 3.14 Å) and 4 Zr (2 at 3.32 and 2 at 3.37 Å)", "Zr": "1 Fe at 2.67 Å, 4 Cu (2 at 2.84 and 2 at 2.86 Å), 6 Al (2 at 3.02, 2 at 3.06 and 2 at 3.12 Å), 2 Sc at 3.32 and 3.37 Å and 2 Zr at 3.42 Å", "Fe": "6 Al (4 at 2.57 and 2 at 2.61 Å), 2 Zr at 2.67 Å and 1 Sc at 2.69 Å", "Cu": "3 Al (1 at 2.48, 1 at 2.51 and 1 at 2.52 Å), 2 Sc at 2.80 Å and 4 Zr (2 at 2.84 and 2 at 2.86 Å)", "Al1": "2 Cu at 2.51 Å, 2 Fe at 2.61 Å, 2 Al at 2.71 Å, 2 Sc at 3.05 Å and 4 Zr at 3.06 Å", "Al2": "2 Cu at 2.48 and 2.52 Å, 2 Fe at 2.57 Å, 2 Al at 2.70 and 2.71 Å, 4 Zr (2 at 3.02 and 2 at 3.12 Å) and 2 Sc at 3.14 Å"}, "shortest_distances_of_other_pairs_Å": {"Cu–Cu": 3.65}, "lowest_mixture_of_other_formulas": [{"formula": "ScZr2Cu3Al3", "space_group": "Amm2", "share_of_atoms": 0.375, "formation_energy_eV_per_atom": -0.484, "structure_is_from": "OQMD"}, {"formula": "Zr2CuAl3", "space_group": "R-3m", "share_of_atoms": 0.333, "formation_energy_eV_per_atom": -0.569, "structure_is_by_analogy": true}, {"formula": "ScZrFe4", "space_group": "F-43m", "share_of_atoms": 0.167, "formation_energy_eV_per_atom": -0.211, "structure_is_from": "the Materials Project"}, {"formula": "ScCuAl", "space_group": "P-62m", "share_of_atoms": 0.125, "formation_energy_eV_per_atom": -0.493, "structure_is_by_analogy": true}], "energy_above_that_mixture_meV_per_atom": 65}, "structure": {"cell": {"a": 4.113, "b": 11.048, "c": 6.547}, "sites": [["Sc", "2a", 0, 0, 0], ["Zr", "4d", 0, 0.2047, 0.3715], ["Fe", "2a", 0, 0, 0.5894], ["Cu", "4e", 0.5, 0.1653, 0.0801], ["Al", "2b", 0.5, 0, 0.3437], ["Al", "4e", 0.5, 0.1223, 0.7023]], "relaxed_in": "r²SCAN", "before_relaxation": {"source": "a calculated one from the Open Quantum Materials Database", "space_group": "Amm2", "cell": {"a": 4.072, "b": 11.137, "c": 6.563}, "sites": [["Sc", "2a", 0, 0, 0], ["Zr", "4d", 0, 0.2029, 0.3877], ["Fe", "2a", 0, 0, 0.5907], ["Cu", "4e", 0.5, 0.1652, 0.0917], ["Al", "2b", 0.5, 0, 0.3547], ["Al", "4e", 0.5, 0.1203, 0.7114]]}}, "notes_on_the_results": {"notes": ["The formation energy is relative to hcp Sc (ferromagnetic in r²SCAN, unlike the real metal; the moments lower that metal by about 40 meV per Sc atom), ω-Zr (lower in r²SCAN than its usual form), ferromagnetic bcc Fe, fcc Cu and fcc Al."]}, "run_times": {"relaxation_and_ground_state": ["The learned potential PET-OMat, first guess at the structure, which DFT may not use (9 atoms): 8 s on 4 vCPUs (AMD EPYC).", "r²SCAN single point, 9 runs (9 atoms): from 14 s (224 k-points, light settings) to 47 s (256 k-points, spin-polarised, light settings) on 4 vCPUs (AMD EPYC), summing to 4.8 min.", "r²SCAN single point, 10 runs (spin-polarised): from 15 s (18 atoms, 84 k-points, light settings) to 46 s (18 atoms, 360 k-points) on 16 vCPUs, summing to 4.3 min.", "r²SCAN relaxation, 2 runs (spin-polarised): 25 s (9 atoms, 288 k-points, 6 steps) and 43 s (18 atoms, 144 k-points, 5 steps) on 16 vCPUs (AMD EPYC).", "r²SCAN single point with band energies (18 atoms, 360 k-points, bands at 131 k-points, spin-polarised): 1.9 min on 16 vCPUs (AMD EPYC).", "Together these used 2.3 vCPU-hours."]}}